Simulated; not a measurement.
{"formula": "Hf2ZnAl5", "space_group": "Pbam", "property": "optical response and colour of a metal", "method": {"name": "r²SCAN", "program": "dft", "known_error": "In our tests on 21 metals, its reflectance near 633 nm missed the measured one by 4 percentage points in the median, but by 19 to 28 in copper, TiN and AuAl₂, and in an earlier test by 38 in VN."}, "notes": ["The spectrum is that of independent particles, without local fields or spin–orbit coupling. The free electrons' damping isn't calculated, but taken as 0.1 eV. The transitions between bands are smeared by 0.1 eV, and their lifetimes, which would smooth peaks and dips, are left out.", "A reflectance is a flat surface's at normal incidence, and the colour is that of its mirror reflection in daylight. They and ε are means over polarisations. The film is free-standing and has that mean ε, and the sunlight is AM1.5G. The sphere is far smaller than the wavelength, and a value for a range is a mean over photon energy. The dip is the lowest clear local minimum from 390 to 750 nm, and its place is only rough.", "The lowest plasmon is taken as the first energy at which ε₁ rises through zero with an ε₂ under 2, or under 5 if that zero is sharp. The strongest peak of energy loss can lie far higher. Over 8 eV ε₁ often grazes zero, so the plasmon can be many eV wide, and another zero could have counted. Its energy hasn't been tested against measurement."], "structure": {"cell": {"a": 5.713, "b": 11.412, "c": 4.055}, "sites": [["Hf", "4g", 0.2452, 0.373, 0], ["Zn", "2b", 0, 0, 0.5], ["Al", "2d", 0, 0.5, 0.5], ["Al", "4g", 0.2447, 0.1228, 0], ["Al", "4h", 0.0022, 0.7519, 0.5]], "relaxed_in": "r²SCAN", "starting_structure": "a calculated one from the Alexandria database"}, "values": {"unscreened_plasma_energy_of_free_electrons_eV": 5.38, "least_unscreened_plasma_energy_over_polarisations_eV": 5.31, "polarisation_of_plasmon_and_onset": "none, as they are those of the mean ε", "lowest_plasmon_eV": 16.43, "interband_onset_eV": null, "reflectance_percent": {"450 nm": 54, "550 nm": 50, "633 nm": 44, "650 nm": 43}, "permittivity_at_633_nm": {"ε1": 5.5, "ε2": 15}, "dip_in_reflectance": {"wavelength_nm": 670, "reflectance_percent": 43}, "interband_ε2": {"0.5 eV": 63, "0.75 eV": 42, "1 eV": 28, "1.25 eV": 18, "1.5 eV": 13, "2 eV": 15, "3 eV": 17, "5 eV": 12}, "colour_CIELAB": {"L*": 76, "a*": -3, "b*": -5, "C*": 6}, "sunlight_absorbed_by_an_opaque_piece_percent": 39, "daylight_through_a_10_nm_film_percent": 23, "width_of_hyperbolic_range_eV": 0.0, "absorption_of_a_small_sphere_in_water_um2_per_um3": {"400 to 700 nm": 13, "700 to 1350 nm": 7.2}, "mean_interband_ε2_from_800_to_2500_nm": 30}, "ground_state": {"method": "r²SCAN", "program": "dft", "energy_above_hull_meV_per_atom": 9, "magnetic_order": "none"}, "notes_on_the_results": {"notes": ["The free electrons' plasma energy is 5.38 eV (5.5 along a, 5.3 along b and 5.3 along c). The mean ε₁ first rises through zero at 1.75 eV, but with an ε₂ of 12 that is too damped to count as a plasmon. The lowest zero that is sharp, or has little loss, is the plasmon at 16.43 eV.", "Up to 8 eV, the mean ε₂ of the transitions between bands has a local peak of 22 at 2.5 eV. It is already over 1 at 0.3 eV, the lowest energy that is looked at, so no onset is given. A clear window, in which it stays under 1 just above the plasmon, is looked for only where the plasmon lies under 5 eV.", "At 633 nm, depending on the polarisation, it reflects 45% along a, 44% along b and 42% along c, a contrast of 3 points.", "Between 0.5 and 5 eV, a small sphere of it in water absorbs with its most prominent peak at 1.70 eV, where its cross-section for each volume is 15 μm² per μm³ and ε is −1.3 + 12i for the polarisation that absorbs most. By 5 eV that cross-section has risen further, to 46. The sphere's plasmon needs ε₁ near −3.5 and a small ε₂.", "From 3.02 eV to 3.70 eV, ε₁ is negative for one polarisation and positive for another, and that is the widest of several such stretches. But to count as hyperbolic it has to be larger in size than ε₂ in both, and no such range is 0.05 eV wide. Within that stretch it comes nearest at 3.52 eV, where ε is 0.45 + 16i along a, 0.59 + 16i along b and −1.3 + 17i along c."]}, "run_times": {"this_property": ["r²SCAN single point with independent-particle optics (16 atoms, 240 k-points, 120-point k-mesh for the optics, 181 bands, k·p interpolation between the k-points): 3.2 min on 4 vCPUs (AMD EPYC)."]}}